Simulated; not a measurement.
{"formula": "Rb4PdAs2S8", "space_group": "P-1", "property": "spin–orbit splittings at the band edges", "method": {"name": "r²SCAN with spin–orbit coupling", "program": "dft", "known_error": "In our tests on 11 semiconductors with no atom heavier than tellurium, r²SCAN's split-off energies were typically 5% under the measured ones (in Carrier and Wei, arXiv:cond-mat/0403409), while its gaps are usually too narrow, and its spin splittings have had only one test against measurement (Sakano et al., arXiv:1205.3005)."}, "notes": ["The bands, and so the gap, were made self-consistent with spin–orbit coupling, with no atom moved.", "The crystal has an inversion, which with time reversal keeps every level twofold, so no band's spins are split.", "Coordinates of k are in the reciprocal axes of the conventional cell.", "The remaining notes are on the crystal's structure and ground state.", "The gap in r²SCAN+rVV10 is typically 20 to 30% too narrow, by our tests."], "structure": {"cell": {"a": 6.644, "b": 7.07, "c": 9.283, "alpha": 88, "beta": 78.1, "gamma": 83.79}, "sites": [["Rb", "2i", 0.2665, 0.7804, 0.5077], ["Rb", "2i", 0.3047, 0.3216, 0.1287], ["Pd", "1a", 0, 0, 0], ["As", "2i", 0.1619, 0.2752, 0.7329], ["S", "2i", 0.1507, 0.8112, 0.1712], ["S", "2i", 0.2305, 0.2671, 0.4972], ["S", "2i", 0.2147, 0.5386, 0.8155], ["S", "2i", 0.3171, 0.0305, 0.8377]], "relaxed_in": "r²SCAN+rVV10", "starting_structure": "a guess, made by putting other elements into another crystal's structure, and relaxing or resizing it with learned potentials"}, "values": {"r²SCAN_gap_without_the_coupling_eV": 1.92, "r²SCAN_gap_with_the_coupling_eV": 1.92, "valence_top_at": "near k = (0.17, 0, 0.08)", "conduction_bottom_at": "zone-boundary point k = (0.5, 0, 0)", "valence_spin_splitting_meV": 0, "valence_spin_splitting_coefficient_α_eV_Å": 0, "conduction_spin_splitting_meV": 0, "conduction_spin_splitting_coefficient_α_eV_Å": 0}, "ground_state": {"method": "r²SCAN+rVV10", "program": "dft", "energy_above_hull_meV_per_atom": 0, "magnetic_order": "none"}, "notes_on_the_results": {"notes": ["Without the coupling, neither edge is a threefold level that lies clear of the other bands, so no split-off energy is given."]}, "run_times": {"this_property": ["r²SCAN single point (15 atoms, 24 k-points): 20 s on 4 vCPUs (Intel Xeon).", "r²SCAN single point (15 atoms, 96 k-points): 12 s on 16 vCPUs (Intel Xeon).", "r²SCAN single point with band energies, 2 runs (15 atoms, 24 k-points): 8 s (bands at 114 k-points) and 11 s (bands at 33 k-points) on 16 vCPUs.", "r²SCAN single point with band energies (15 atoms, 24 k-points, bands at 15 k-points): 18 s on 4 vCPUs (Intel Xeon).", "r²SCAN+SOC single point with band energies (15 atoms, 24 k-points, with a search for the band edges over many further k-points): 17 s on 16 vCPUs (Intel Xeon).", "Together these used 15 vCPU-minutes."]}}